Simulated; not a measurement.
{"material": "amorphous Hf₇₁Y₂₉ oxide", "family": "amorphous high-κ oxides", "design": {"base": "Hf", "second": "Y", "second_percent": 29, "third": null, "third_percent": 0, "fourth": null, "fourth_percent": 0, "nitrogen": 0}, "nominal_atomic_percent": {"Hf": 24.87, "O": 64.97, "Y": 10.16}, "method": "One cell of this glass, which learned potentials quenched from the melt and DFT then relaxed. One cell's values scatter about the glass's. Springs kept the hot anions from pairing. So fast a quench leaves more disorder than a real glass has, and the composition may really crystallise or unmix. VASP then calculated the cells in r²SCAN+rVV10 at one k-point, without spin. A cell counts as relaxed if no force is over 0.15 eV/Å. A learned potential proposes how the ions follow a strain or a field, and directions in which it slides are pinned. That can leave one cell's modulus a fifth too high. The moduli are Voigt's averages, an upper bound. Neighbours are counted within 1.32 times the cation's usual distance to its three nearest anions, and their means are over the cations. The mean bond length averages each kind of bond's median. The formation energy is from the elements' crystals and molecules, whose runs had their own cutoff and k-meshes, with no correction. The electrons' responses are plain r²SCAN's. The spectrum is of independent electrons on a finer mesh, with the empty bands raised by HSE06's shift. Tauc's line is fitted where α is 30,000 to 200,000 per cm, and no gap is given where it ends well below the cells' lowest transitions. The index is at 633 nm, from ε∞ in a finite field, with that spectrum's dispersion.", "check_against_measurements": {"summary": "Against measurements on dense films and bulk glasses of oxides and oxynitrides, this method's mean error, and its root-mean-square error in a change, were: density 1% low and 5% (45 cases); Young's modulus 18% low and 21% (29 cases); index 1% high and 3% (34 cases); dielectric constant κ 3% low and 37% (76 cases); Tauc gap 13% low and 23% (31 cases, and 1 with no value). Over amorphous materials of all sorts, they were 1% high and 2% for 50 bond lengths, and 1% high and 13% for 53 coordination numbers. No formation energy or thermal conductivity was compared.", "properties": {"density": {"bar": "met", "least_change_taken_as_resolved": "12%"}, "Young's modulus": {"bar": "missed, with an error in a change of 21% (23% among films), against a bar of 11% and 64% for predicting no change", "least_change_taken_as_resolved": "26%"}, "refractive index": {"bar": "missed, with an error in a change of 4.1% among films, against a bar of 3.5% and 19% for predicting no change", "least_change_taken_as_resolved": "7%"}, "dielectric constant κ": {"bar": "missed, with an error in a change of 37% (45% among films), against a bar of 15% and 90% for predicting no change", "least_change_taken_as_resolved": "57%"}, "Tauc gap": {"bar": "missed, with an error in a change of 23%, against a bar of 9% and 39% for predicting no change", "least_change_taken_as_resolved": "26%"}, "mean bond length": {"bar": "missed, with an error in a change of 2.7% among films, against a bar of 2% and 22% for predicting no change", "least_change_taken_as_resolved": "4%"}, "mean coordination number": {"bar": "missed, with an error in a change of 13% (15% among films), against a bar of 10% and 69% for predicting no change", "least_change_taken_as_resolved": "17%"}}}, "atoms_in_the_cell": {"Hf": 25, "O": 65, "Y": 10}, "density_g_per_cm3": 8.592, "youngs_modulus_gpa": 138.013, "mean_coordination": 6.743, "mean_bond_length_angstrom": 2.181, "formation_energy_ev_per_atom": -3.783, "static_dielectric_constant": 21.045, "refractive_index": 2.095, "tauc_gap_ev": 5.336, "bulk_modulus_gpa": 119.093, "shear_modulus_gpa": 52.803, "electronic_dielectric_constant": 4.262, "hse06_gap_between_levels_at_gamma_ev": 5.219, "failures": [], "structure_from_the_learned_potential": {"cubic_cell_side_angstrom": 10.775, "positions_angstrom": {"Hf": [[9.285, 0.985, 9.605], [7.745, 7.443, 10.464], [5.684, 5.106, 8.059], [2.57, 3.177, 4.419], [2.251, 0.626, 9.784], [8.293, 3.198, 6.75], [2.683, 0.028, 4.4], [3.495, 9.634, 7.619], [5.663, 1.862, 8.783], [8.842, 4.099, 9.668], [7.206, 9.727, 7.852], [6.34, 10.763, 0.678], [0.543, 8.274, 4.322], [4.497, 7.572, 10.031], [6.194, 0.831, 4.899], [4.474, 1.8, 2.093], [5.582, 8.468, 2.508], [0.077, 6.366, 0.643], [5.764, 4.828, 0.877], [8.239, 6.267, 2.666], [8.189, 8.99, 4.537], [2.141, 8.865, 1.071], [2.942, 4.337, 9.927], [10.614, 4.842, 4.185], [9.333, 10.051, 1.533]], "O": [[9.047, 10.547, 8.008], [9.88, 5.133, 2.122], [1.616, 10.748, 0.741], [3.9, 7.921, 1.28], [4.021, 10.316, 5.772], [4.699, 10.399, 1.989], [9.071, 4.707, 5.608], [9.594, 6.744, 4.15], [1.123, 4.099, 5.623], [3.92, 5.703, 0.413], [5.278, 8.672, 8.137], [5.814, 3.255, 7.251], [1.619, 4.197, 2.959], [6.417, 1.513, 2.624], [7.436, 9.59, 2.105], [7.876, 2.36, 8.771], [5.823, 5.835, 6.196], [9.082, 7.678, 1.261], [5.2, 1.588, 0.184], [7.301, 8.398, 6.296], [1.785, 1.607, 5.436], [6.546, 6.661, 1.444], [4.481, 7.302, 3.717], [3.3, 9.25, 9.9], [0.917, 7.925, 10.43], [2.287, 4.054, 8.107], [2.168, 9.289, 3.141], [9.218, 5.984, 10.194], [5.007, 3.783, 9.661], [4.593, 3.848, 2.243], [1.226, 4.827, 0.151], [10.003, 3.814, 8.107], [2.512, 1.607, 2.877], [7.367, 3.838, 0.342], [3.09, 7.946, 6.635], [9.728, 1.914, 6.362], [1.638, 10.156, 8.164], [8.182, 0.838, 0.644], [7.732, 4.993, 8.009], [6.66, 0.129, 9.436], [6.118, 8.747, 0.05], [5.988, 9.614, 4.274], [7.207, 2.634, 5.093], [0.48, 1.401, 9.227], [8.162, 0.199, 4.671], [1.16, 7.256, 2.137], [4.49, 2.02, 4.381], [10.076, 2.975, 3.59], [1.413, 6.483, 4.652], [8.334, 8.089, 8.698], [9.777, 2.798, 0.153], [2.605, 2.469, 10.762], [3.887, 0.898, 8.498], [6.22, 6.247, 9.786], [0.202, 6.853, 7.553], [9.805, 8.597, 5.831], [6.33, 0.56, 6.91], [9.822, 9.916, 10.39], [7.068, 7.441, 3.803], [3.655, 4.774, 4.813], [10.184, 0.931, 2.241], [3.847, 6.122, 8.619], [9.903, 9.328, 3.332], [1.043, 10.05, 5.208], [7.135, 4.581, 2.875]], "Y": [[2.954, 6.06, 2.861], [5.188, 7.872, 5.678], [8.332, 2.685, 2.1], [0.833, 2.626, 1.462], [10.655, 8.867, 8.449], [0.818, 2.595, 7.305], [8.958, 6.619, 6.744], [5.756, 4.204, 4.606], [2.069, 5.963, 6.821], [10.252, 0.885, 4.555]]}}, "structure_relaxed_by_dft": {"cubic_cell_side_angstrom": 10.73, "positions_angstrom": {"Hf": [[9.261, 0.99, 9.583], [7.721, 7.448, 10.408], [5.656, 5.103, 8.023], [2.554, 3.152, 4.433], [2.27, 0.615, 9.794], [8.232, 3.148, 6.704], [2.724, 0.03, 4.384], [3.464, 9.612, 7.604], [5.651, 1.862, 8.727], [8.797, 4.086, 9.623], [7.182, 9.722, 7.805], [6.298, 0.022, 0.693], [0.574, 8.227, 4.318], [4.475, 7.551, 9.982], [6.152, 0.842, 4.823], [4.345, 1.81, 2.007], [5.573, 8.41, 2.464], [0.091, 6.353, 0.627], [5.757, 4.808, 0.902], [8.231, 6.245, 2.649], [8.161, 8.976, 4.493], [2.139, 8.839, 1.09], [2.954, 4.293, 9.908], [10.578, 4.826, 4.192], [9.301, 9.989, 1.516]], "O": [[9.021, 10.531, 7.96], [9.864, 5.117, 2.122], [1.551, 10.701, 0.778], [3.88, 7.867, 1.282], [4.056, 10.258, 5.771], [4.595, 10.375, 1.937], [8.989, 4.672, 5.567], [9.567, 6.728, 4.162], [1.098, 4.06, 5.634], [3.926, 5.669, 0.418], [5.242, 8.645, 8.13], [5.805, 3.268, 7.179], [1.618, 4.182, 2.974], [6.331, 1.486, 2.54], [7.406, 9.535, 2.102], [7.825, 2.339, 8.737], [5.851, 5.876, 6.183], [9.068, 7.661, 1.267], [5.19, 1.613, 0.141], [7.239, 8.424, 6.237], [1.795, 1.575, 5.446], [6.565, 6.64, 1.414], [4.541, 7.15, 3.677], [3.286, 9.265, 9.893], [0.954, 7.881, 10.365], [2.299, 3.968, 8.097], [2.212, 9.213, 3.165], [9.166, 5.974, 10.165], [5.004, 3.772, 9.601], [4.541, 3.856, 2.276], [1.238, 4.798, 0.163], [9.942, 3.735, 8.064], [2.435, 1.585, 2.88], [7.332, 3.809, 0.332], [3.042, 7.917, 6.619], [9.668, 1.875, 6.305], [1.615, 10.145, 8.165], [8.155, 0.826, 0.638], [7.698, 4.962, 7.99], [6.621, 0.114, 9.402], [6.072, 8.721, 0.097], [5.921, 9.575, 4.201], [7.147, 2.647, 4.998], [0.515, 1.428, 9.269], [8.115, 0.228, 4.564], [1.136, 7.248, 2.138], [4.413, 1.936, 4.322], [10.067, 2.955, 3.566], [1.425, 6.423, 4.618], [8.289, 8.061, 8.623], [9.721, 2.787, 0.156], [2.702, 2.44, 0.141], [3.865, 0.904, 8.452], [6.192, 6.258, 9.734], [0.168, 6.778, 7.474], [9.761, 8.602, 5.822], [6.344, 0.61, 6.856], [9.759, 9.845, 10.32], [7.066, 7.417, 3.776], [3.627, 4.732, 4.908], [10.118, 0.93, 2.228], [3.813, 6.082, 8.592], [9.906, 9.297, 3.321], [1.097, 9.983, 5.22], [7.087, 4.572, 2.826]], "Y": [[2.946, 6.008, 2.814], [5.131, 7.883, 5.636], [8.276, 2.646, 2.126], [0.792, 2.616, 1.493], [10.597, 8.83, 8.321], [0.816, 2.528, 7.291], [8.855, 6.595, 6.689], [5.735, 4.272, 4.6], [2.072, 5.897, 6.791], [10.248, 0.851, 4.522]]}}, "run_times": ["melt and quench on the learned potential PET-MAD-S 1.6 (with VASP's single points, to correct its pressure), 5 runs (97 to 100 atoms): 4,051 to 10,720 s each on 4 vCPUs (AMD EPYC, Intel Xeon).", "r²SCAN+rVV10 relaxation in VASP, 6 runs (97 to 100 atoms): 378 to 1,095 s each on 16 vCPUs (AMD EPYC, Intel Xeon).", "r²SCAN response to a field in VASP, 4 runs (97 to 100 atoms): 958 to 2,003 s each on 16 vCPUs (AMD EPYC, Intel Xeon).", "r²SCAN+rVV10 force constants in VASP, 4 runs (97 to 100 atoms): 300 to 747 s each on 16 vCPUs (AMD EPYC).", "r²SCAN+rVV10 elastic constants in VASP, 6 runs (97 to 100 atoms): 852 to 1,423 s each on 16 vCPUs (AMD EPYC, Intel Xeon).", "HSE06 levels in VASP, 4 runs (97 to 100 atoms): 269 to 368 s each on 16 vCPUs (AMD EPYC).", "r²SCAN optical spectrum in VASP, 4 runs (97 to 100 atoms): 482 to 934 s each on 16 vCPUs (AMD EPYC, Intel Xeon).", "melt and quench on the learned potential PET-MAD-S 1.6 (97 atoms): 6,568 s on 4 vCPUs (AMD EPYC)."]}